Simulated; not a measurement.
{"formula": "C13H9ClFNO", "space_group": "Cc", "property": "spin–orbit splittings at the band edges", "method": {"name": "r²SCAN with spin–orbit coupling", "program": "dft", "known_error": "In our tests on 11 semiconductors with no atom heavier than tellurium, r²SCAN's split-off energies were typically 5% under the measured ones (in Carrier and Wei, arXiv:cond-mat/0403409), while its gaps are usually too narrow, and its spin splittings have had only one test against measurement (Sakano et al., arXiv:1205.3005)."}, "notes": ["The bands, and so the gap, were made self-consistent with spin–orbit coupling, with no atom moved.", "Coordinates of k are in the reciprocal axes of the conventional cell.", "The remaining notes are on the crystal's structure and ground state.", "In a crystal of molecules, the gap in r²SCAN+rVV10 was typically 35 to 45% narrower than by G₀W₀ in our tests."], "structure": {"cell": {"a": 22.357, "b": 5.341, "c": 9.589, "beta": 107.05}, "sites": [["C", "4a", 0, 0.0091, 0], ["C", "4a", 0.0136, 0.2095, 0.0955], ["C", "4a", 0.1427, 0.2285, 0.8411], ["C", "4a", 0.1459, 0.4223, 0.9399], ["C", "4a", 0.1954, 0.0867, 0.8464], ["C", "4a", 0.2025, 0.4759, 0.0442], ["C", "4a", 0.2518, 0.1404, 0.9515], ["C", "4a", 0.2555, 0.3357, 0.0504], ["C", "4a", 0.3478, 0.0873, 0.5727], ["C", "4a", 0.3909, 0.4237, 0.448], ["C", "4a", 0.4018, 0.2217, 0.5445], ["C", "4a", 0.4396, 0.4374, 0.9259], ["C", "4a", 0.4637, 0.159, 0.6179], ["H", "4a", 0.0616, 0.2615, 0.1505], ["H", "4a", 0.0988, 0.1878, 0.7593], ["H", "4a", 0.1047, 0.468, 0.4352], ["H", "4a", 0.1934, 0.0654, 0.2701], ["H", "4a", 0.2056, 0.3709, 0.6201], ["H", "4a", 0.3, 0.3786, 0.1295], ["H", "4a", 0.315, 0.0179, 0.3543], ["H", "4a", 0.3431, 0.4775, 0.3919], ["H", "4a", 0.4303, 0.2759, 0.855], ["O", "4a", 0.343, 0.0689, 0.6971], ["N", "4a", 0.3056, 0.0011, 0.9518], ["Cl", "4a", 0.4799, 0.0902, 0.2383], ["F", "4a", 0.0482, 0.1225, 0.4802]], "relaxed_in": "r²SCAN+rVV10", "starting_structure": "a measured one from the Crystallography Open Database"}, "values": {"r²SCAN_gap_without_the_coupling_eV": 3.85, "r²SCAN_gap_with_the_coupling_eV": 3.85, "valence_top_at": "zone-boundary point k = (0.5, 0.5, 0)", "conduction_bottom_at": "Γ", "valence_spin_splitting_meV": 0, "valence_spin_splitting_coefficient_α_eV_Å": "under 0.05", "conduction_spin_splitting_meV": 0, "conduction_spin_splitting_coefficient_α_eV_Å": "under 0.05"}, "ground_state": {"method": "r²SCAN+rVV10", "program": "dft", "energy_above_hull_meV_per_atom": 274, "magnetic_order": "none"}, "notes_on_the_results": {"notes": ["Without the coupling, neither edge is a threefold level that lies clear of the other bands, so no split-off energy is given.", "Spins at the valence edge: the band's two branches lie within 1 meV of each other. Near the zone-boundary point k = (0.5, 0.5, 0) they have no splitting that is linear in k, or one with a coefficient under 0.05 eV Å.", "Spins at the conduction edge: the band's two branches lie within 1 meV of each other. Near Γ they have no splitting that is linear in k, or one with a coefficient under 0.05 eV Å.", "The remaining notes are on the crystal's structure and ground state.", "Its volume ends 6% smaller than in the measured structure from which it began. The calculation leaves out thermal and zero-point expansion."]}, "run_times": {"this_property": ["r²SCAN single point, 2 runs (52 atoms): 14 s (20 k-points) and 33 s (80 k-points) on 16 vCPUs (Intel Xeon).", "r²SCAN single point with band energies, 2 runs (52 atoms, 20 k-points): 30 s (bands at 30 k-points) and 37 s (bands at 60 k-points) on 16 vCPUs (Intel Xeon).", "r²SCAN+SOC single point with band energies (52 atoms, 20 k-points, with a search for the band edges over many further k-points): 2.5 min on 16 vCPUs (Intel Xeon).", "Together these used 71 vCPU-minutes."]}}